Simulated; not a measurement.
{"material": "amorphous SiO₂/largely crystalline HfO₂ with an oxide layer of 50% Tb and 50% Tm", "family": "dipole layers between amorphous silica and largely crystalline hafnia", "design": {"dopant": "Tb", "codopant": "Tm", "share": 50}, "added_cations_1e14_per_cm2": {"Tb": 3.63, "Tm": 3.63}, "method": "Learned potentials made this structure. NEP89 quenched the two films, and PET-MAD relaxed them, and then, with every mass set to 25 u, melted the middle of the stack at 5000 K, held it at 3200 K for 4.5 ps, cooled it to 1400 K in 9 ps and then to 100 K, and relaxed it. r²SCAN in our DFT code at 500 eV (PAW, Γ point, dipole correction) then relaxed it for up to 12 steps, towards 0.12 eV/Å. Atoms tagged 0 stayed where the potentials put them, and those tagged 2 moved as one body. The undoped stacks' and crystalline oxides' values were calculated beforehand in our DFT code, with the same PAW files. A threshold shift is the vacuum step of a blank, which is the same stack with a layer of HfO₂, less this stack's. The learned potential is poor for open 4f shells, so it melted Y in place of Tb, and only the DFT relaxation tells the two apart. There Tb is trivalent, with its 4f electrons held in the core, so their levels are left out of the gap. The learned potential is poor for open 4f shells, so it melted Lu in place of Tm, and only the DFT relaxation tells the two apart. There Tm is trivalent, with its 4f electrons held in the core, so their levels are left out of the gap.", "check_against_measurements": "This method missed its check: for six elements, differences between mean shifts were 0.32 V off, where 0.25 was allowed and predicting no change gives 0.44. That supports a large change's direction, and not its size. The other quantities are unchecked. No measured shift was compared for Tb. No measured shift was compared for Tm.", "limits": "There is no silicon channel, gate metal or fixed charge, and the layer was put at the interface by hand. The potentials have no explicit long-range electrostatics. PET-MAD's energies favour large dipoles more than r²SCAN's do, so it probably exaggerates differences between layers. The slab's free faces can set its gap. The melt's height is fixed by an assumed volume for each oxide, which the added thickness mostly repeats.", "note": "This is one small glass. Its step scatters from glass to glass by 0.6 to 1.2 V, depending on the layer, so only the mean of many is a prediction. A state's shares are as our DFT code divides it among the atoms, and another division would give other shares.", "caution": "Some of these results are doubtful; see the notes after them.", "zero_of_the_shifts": "The blank only adds HfO₂ to HfO₂, which should shift nothing, yet its vacuum step lies 0.26 ± 0.05 V from that of the stack with no layer, for an unknown cause. So the zero of these shifts is unsure by about that much, and those from the blank were mostly more negative than the measured ones.", "threshold_shift_of_all_cells_V": {"mean": -0.295, "standard_error": 0.077, "cells": 128, "mean_from_the_stack_with_no_layer": -0.03}, "r2SCAN": {"vacuum_step_hafnia_less_silica_eV": -1.201, "slab_gap_eV": 4.572, "highest_filled_state_shares": {"Si": 0.0, "O": 0.96, "Hf": 0.04, "Tb": 0.0, "Tm": 0.0}, "lowest_empty_state_shares": {"Si": 0.0, "O": 0.42, "Hf": 0.56, "Tb": 0.02, "Tm": 0.0}, "threshold_shift_V": -0.82, "largest_force_left_eV_per_angstrom": 0.439, "dopants": {"Tb": {"effective_coordination_number": 5.44, "oxygen_bond_angstrom": 2.281, "share_of_its_oxygens_on_Si": 0.32, "share_of_its_oxygens_on_Hf": 0.63}, "Tm": {"effective_coordination_number": 4.89, "oxygen_bond_angstrom": 2.191, "share_of_its_oxygens_on_Si": 0.35, "share_of_its_oxygens_on_Hf": 0.59}}, "Si_O_Si_bridges": 43, "oxygens_on_one_Si": 10, "O_O_bonds": 0}, "structure_from_the_learned_potentials": {"cell_angstrom": [10.5, 10.5, 29.0], "elements": "Si O O Si O O Si O O O O O O O O O O O Si Si O Si O O O O Si Si O O Si O O Si Si O Si O Si Si O O O O Si Si O O O O O O O Si Si O O O Si Si Si O O Si O O O Si O O O Si O Hf Hf O Hf O O O Hf O O Hf O O O O O O Hf Hf Hf O O O O Hf O Hf Hf O O Hf Hf O O Hf O Hf Hf O Hf O Hf O Hf O O O O O Hf O O Hf O O O Hf O O O O O O O O O O O Hf O Hf O O O O O Tb O Tm Tm O O Tm Tm O Tb Tb O O Tb O", "tags": "11011001011100100110111101100100010001010000011110010010001101101000101011122212211221222112121122221112122112222112111122112212112121122122111211111111111111111111", "positions_angstrom": [[4.163, 9.667, 11.601], [3.442, 6.844, 9.783], [6.627, 9.704, 5.53], [9.705, 1.003, 11.191], [7.102, 6.531, 12.502], [6.718, 4.893, 7.724], [4.509, 2.993, 8.437], [5.892, 2.908, 9.278], [7.6, 8.615, 7.822], [10.346, 1.149, 12.682], [4.994, 5.596, 11.434], [6.942, 9.739, 10.011], [5.556, 5.339, 5.386], [1.045, 4.351, 6.047], [3.937, 9.831, 10.019], [8.348, 3.036, 8.387], [1.243, 9.675, 5.661], [7.348, 4.771, 10.352], [0.831, 6.181, 11.437], [0.204, 8.68, 6.437], [4.315, 8.068, 11.935], [7.03, 10.258, 11.53], [2.997, 10.157, 12.583], [0.803, 7.595, 10.514], [4.457, 6.346, 7.506], [9.206, 3.931, 15.381], [3.749, 6.65, 11.344], [7.862, 9.688, 6.607], [9.864, 2.401, 6.35], [0.646, 4.86, 10.457], [4.021, 10.445, 8.546], [7.293, 3.114, 5.939], [2.915, 6.08, 5.413], [0.821, 3.264, 10.048], [3.371, 5.82, 8.569], [4.822, 3.277, 6.857], [7.117, 3.914, 8.967], [10.278, 10.168, 10.395], [1.555, 5.878, 6.303], [6.527, 5.995, 11.05], [3.652, 4.265, 8.986], [3.831, 10.454, 5.426], [1.917, 5.953, 7.884], [3.85, 1.557, 8.636], [6.113, 4.17, 6.385], [5.247, 1.915, 15.158], [6.506, 7.183, 9.942], [10.35, 6.133, 12.709], [5.501, 0.036, 11.991], [1.891, 1.73, 6.279], [5.171, 9.845, 7.565], [9.968, 2.376, 10.39], [8.015, 0.734, 7.095], [0.844, 2.901, 6.784], [7.031, 7.902, 13.424], [9.223, 9.119, 5.929], [2.683, 10.059, 7.711], [0.941, 3.118, 8.397], [10.416, 8.679, 9.66], [7.473, 8.351, 9.378], [2.395, 0.167, 6.224], [1.947, 2.594, 10.998], [7.636, 9.11, 12.503], [8.362, 2.306, 6.916], [5.24, 0.436, 15.973], [4.749, 7.971, 5.507], [0.517, 7.113, 6.046], [4.431, 6.442, 5.892], [8.962, 7.978, 9.838], [0.293, 8.938, 8.044], [8.082, 0.98, 11.53], [5.069, 9.499, 5.966], [1.86, 4.428, 15.319], [6.833, 2.044, 19.512], [9.268, 0.348, 18.219], [3.966, 9.037, 21.794], [5.084, 7.289, 22.083], [6.449, 0.286, 23.555], [2.654, 7.562, 19.166], [3.965, 5.542, 21.794], [5.082, 0.288, 22.08], [6.747, 1.957, 14.563], [0.228, 9.194, 17.886], [7.747, 9.031, 23.184], [3.966, 2.04, 21.792], [0.16, 7.308, 19.887], [9.217, 5.535, 21.795], [6.493, 2.032, 21.597], [8.892, 0.282, 23.606], [8.091, 9.013, 17.792], [9.457, 7.233, 18.103], [2.499, 9.036, 23.188], [1.574, 5.449, 19.488], [3.642, 3.79, 23.607], [5.527, 5.457, 17.992], [7.917, 3.781, 19.577], [8.891, 3.78, 23.604], [5.081, 3.791, 22.08], [8.896, 7.284, 23.612], [7.744, 2.031, 23.181], [4.203, 0.305, 18.01], [7.894, 0.236, 19.733], [4.629, 3.161, 16.082], [2.496, 2.038, 23.183], [4.315, 7.088, 18.076], [1.2, 3.788, 23.556], [9.218, 9.031, 21.794], [1.404, 9.098, 19.543], [5.418, 3.815, 19.976], [10.336, 7.283, 22.086], [10.332, 3.783, 22.081], [1.247, 9.027, 21.603], [7.747, 5.532, 23.184], [0.089, 0.319, 19.947], [6.721, 9.0, 19.507], [3.648, 7.29, 23.614], [1.462, 2.074, 19.416], [10.168, 7.1, 16.123], [5.321, 0.128, 19.909], [7.954, 7.335, 19.7], [6.495, 9.03, 21.599], [6.454, 7.284, 23.557], [4.268, 3.775, 18.289], [2.983, 5.424, 17.879], [6.45, 3.786, 23.555], [2.496, 5.539, 23.186], [0.389, 5.593, 17.922], [1.243, 2.032, 21.599], [8.212, 5.711, 17.804], [2.53, 2.683, 15.721], [6.494, 5.534, 21.598], [2.627, 0.226, 19.357], [1.244, 5.532, 21.601], [0.218, 3.782, 19.86], [1.693, 8.347, 14.853], [3.642, 0.29, 23.605], [9.216, 2.031, 21.791], [3.816, 1.862, 14.221], [1.205, 7.283, 23.562], [1.201, 0.288, 23.556], [8.036, 1.892, 17.8], [6.924, 5.549, 19.484], [5.391, 7.3, 19.913], [10.332, 0.282, 22.081], [5.315, 1.986, 18.217], [2.79, 10.192, 16.626], [5.773, 8.546, 14.23], [8.005, 7.642, 14.681], [3.765, 7.357, 16.203], [9.0, 1.964, 14.571], [2.794, 2.285, 17.704], [9.355, 5.962, 14.549], [0.768, 9.892, 15.856], [5.368, 9.001, 17.83], [2.389, 6.164, 12.043], [2.022, 1.495, 12.766], [1.782, 6.391, 16.091], [2.741, 3.732, 19.727], [7.109, 9.52, 15.906], [9.335, 3.792, 17.796], [1.162, 1.446, 14.891], [0.176, 1.86, 17.854], [3.693, 9.099, 14.876], [9.101, 0.152, 15.898]]}, "structure_after_r2SCAN": {"cell_angstrom": [10.5, 10.5, 29.0], "elements": "Si O O Si O O Si O O O O O O O O O O O Si Si O Si O O O O Si Si O O Si O O Si Si O Si O Si Si O O O O Si Si O O O O O O O Si Si O O O Si Si Si O O Si O O O Si O O O Si O Hf Hf O Hf O O O Hf O O Hf O O O O O O Hf Hf Hf O O O O Hf O Hf Hf O O Hf Hf O O Hf O Hf Hf O Hf O Hf O Hf O O O O O Hf O O Hf O O O Hf O O O O O O O O O O O Hf O Hf O O O O O Tb O Tm Tm O O Tm Tm O Tb Tb O O Tb O", "tags": "11011001011100100110111101100100010001010000011110010010001101101000101011122212211221222112121122221112122112222112111122112212112121122122111211111111111111111111", "positions_angstrom": [[4.388, 9.609, 11.56], [3.5, 6.834, 9.786], [6.627, 9.704, 5.53], [9.9, 1.027, 11.18], [7.282, 6.489, 12.448], [6.718, 4.893, 7.724], [4.509, 2.993, 8.437], [5.886, 2.925, 9.291], [7.6, 8.615, 7.822], [10.66, 1.139, 12.616], [5.108, 5.564, 11.407], [7.166, 9.817, 9.965], [5.556, 5.339, 5.386], [1.045, 4.351, 6.047], [4.066, 9.812, 10.003], [8.348, 3.036, 8.387], [1.243, 9.675, 5.661], [7.427, 4.776, 10.318], [0.962, 6.208, 11.401], [0.204, 8.68, 6.437], [4.508, 8.017, 11.894], [7.274, 10.251, 11.506], [3.249, 10.116, 12.544], [0.916, 7.631, 10.511], [4.457, 6.346, 7.506], [9.647, 3.852, 15.142], [3.87, 6.621, 11.332], [7.862, 9.688, 6.607], [9.864, 2.401, 6.35], [0.76, 4.904, 10.41], [4.021, 10.445, 8.546], [7.293, 3.114, 5.939], [2.915, 6.08, 5.413], [0.907, 3.305, 10.026], [3.371, 5.82, 8.569], [4.822, 3.277, 6.857], [7.117, 3.914, 8.967], [10.385, 10.184, 10.354], [1.555, 5.878, 6.303], [6.63, 5.998, 11.025], [3.652, 4.265, 8.986], [3.831, 10.454, 5.426], [1.917, 5.953, 7.884], [3.85, 1.557, 8.636], [6.113, 4.17, 6.385], [5.571, 1.869, 14.868], [6.582, 7.231, 9.963], [10.476, 6.15, 12.66], [5.737, -0.045, 11.966], [1.891, 1.73, 6.279], [5.171, 9.845, 7.565], [10.058, 2.435, 10.418], [8.015, 0.734, 7.095], [0.844, 2.901, 6.784], [7.368, 7.876, 13.306], [9.223, 9.119, 5.929], [2.683, 10.059, 7.711], [0.941, 3.118, 8.397], [10.491, 8.677, 9.657], [7.572, 8.367, 9.379], [2.395, 0.167, 6.224], [2.079, 2.636, 10.892], [7.974, 9.05, 12.349], [8.362, 2.306, 6.916], [5.335, 0.416, 15.689], [4.749, 7.971, 5.507], [0.517, 7.113, 6.046], [4.431, 6.442, 5.892], [9.054, 7.948, 9.819], [0.293, 8.938, 8.044], [8.3, 0.99, 11.62], [5.069, 9.499, 5.966], [2.159, 4.193, 15.044], [7.534, 2.049, 19.068], [9.932, 0.334, 17.83], [4.708, 9.0, 21.354], [5.825, 7.252, 21.642], [7.19, 0.249, 23.115], [3.344, 7.403, 18.864], [4.706, 5.506, 21.354], [5.823, 0.251, 21.64], [7.114, 1.666, 14.399], [0.704, 9.112, 17.606], [8.489, 8.995, 22.743], [4.708, 2.003, 21.352], [0.873, 7.268, 19.489], [9.958, 5.498, 21.354], [7.234, 1.995, 21.156], [9.633, 0.245, 23.165], [8.675, 8.978, 17.435], [10.087, 7.252, 17.823], [3.24, 8.999, 22.747], [2.255, 5.437, 19.056], [4.384, 3.753, 23.166], [6.157, 5.409, 17.551], [8.611, 3.78, 19.135], [9.633, 3.744, 23.164], [5.823, 3.754, 21.64], [9.638, 7.247, 23.171], [8.485, 1.994, 22.741], [4.761, 0.237, 17.816], [8.564, 0.239, 19.312], [5.077, 3.169, 15.762], [3.238, 2.001, 22.742], [4.93, 7.026, 17.631], [1.942, 3.752, 23.116], [9.96, 8.995, 21.353], [2.184, 9.086, 19.013], [6.134, 3.783, 19.528], [11.077, 7.247, 21.646], [11.073, 3.746, 21.641], [1.989, 8.99, 21.163], [8.488, 5.496, 22.743], [0.785, 0.308, 19.498], [7.391, 8.946, 19.084], [4.389, 7.254, 23.173], [2.134, 2.03, 19.05], [10.768, 7.284, 15.776], [6.006, 0.046, 19.486], [8.649, 7.272, 19.341], [7.236, 8.993, 21.159], [7.196, 7.247, 23.116], [4.936, 3.707, 17.87], [3.612, 5.33, 17.429], [7.192, 3.75, 23.114], [3.237, 5.502, 22.746], [1.034, 5.629, 17.484], [1.984, 1.995, 21.158], [8.856, 5.735, 17.305], [2.915, 2.515, 15.53], [7.236, 5.497, 21.158], [3.343, 0.248, 19.295], [1.986, 5.495, 21.16], [0.907, 3.766, 19.44], [2.279, 8.101, 14.434], [4.384, 0.253, 23.165], [9.957, 1.994, 21.35], [4.204, 1.946, 13.892], [1.946, 7.246, 23.121], [1.942, 0.251, 23.116], [8.718, 1.88, 17.333], [7.576, 5.521, 19.027], [6.1, 7.246, 19.452], [11.074, 0.246, 21.641], [6.017, 1.916, 17.801], [3.197, 9.518, 16.925], [6.154, 8.605, 14.07], [8.344, 7.661, 14.568], [4.376, 7.145, 15.756], [9.334, 1.881, 14.394], [3.513, 2.007, 17.414], [9.639, 5.946, 14.556], [1.094, 9.407, 15.498], [6.01, 8.951, 17.401], [2.509, 6.137, 12.033], [2.371, 1.486, 12.626], [2.382, 6.228, 15.655], [3.424, 3.686, 19.284], [7.512, 9.625, 15.647], [10.043, 3.783, 17.423], [1.813, 1.065, 14.738], [0.893, 1.869, 17.408], [4.125, 9.08, 14.76], [9.628, 0.026, 15.571]]}, "notes_on_the_results": {"known_limit": "Where our DFT code holds a lanthanide's 4f shell in the core, it uses pslibrary's PAW files with an added f projector. That projector was set by agreement with VASP, so a repeat in VASP isn't wholly independent. "}, "run_times": ["melt and quench of 2 cells with the learned potential PET-MAD, 64 runs (164 atoms): 1,967 to 5,433 s each on 4 vCPUs (AMD EPYC, Intel Xeon).", "r²SCAN relaxation in our DFT code, 128 runs (164 atoms): 155 to 978 s each on 16 vCPUs (AMD EPYC, Intel Xeon).", "HSE06 single point in our DFT code, 4 runs (164 atoms): 608 to 1,750 s each on 16 vCPUs (AMD EPYC, Intel Xeon)."]}